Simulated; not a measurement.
{"material": "amorphous Si₀.₇B₀.₃O₁.₈₅ on monolayer WSe₂", "family": "amorphous insulators on monolayer channels", "design": {"channel": "WSe2", "host": "Si", "guest": "B", "share": 0.3, "nitrogen": 0}, "what": "one cell of amorphous Si₀.₇B₀.₃O₁.₈₅", "formula": "B12O74Si28", "method": "Quenched from the melt with the learned potential PET-MAD, which also gave the vibrations, and relaxed with its cell in r²SCAN (our DFT code). The gap with vibrations is from one snapshot, so its difference from the gap at rest is noisy. A gap is at Γ. It passes over one filled level for every 20 anions, and up to as many empty ones that are spread over fewer than ten atoms. The optical permittivity is from r²SCAN in VASP.", "check_against_measurements": {"summary": "This method failed its check, against 20 barriers for holes by photoemission on MoS₂ and WS₂ of one or more layers. A change of insulator was 1.31 eV off (root mean square), where 0.5 was allowed and predicting no change gives 1.28. The values were 1.0 eV off, and the worst, one each of TiO₂ and ZnO, 2.5 eV. Three changes of channel on silica were 0.95 eV off, against 0.57. Six conduction edges by internal photoemission were from 0.4 eV too low to 1.4 eV too high. These figures are from before hydrogen was tethered to the anions in the melt. The channel's gap, which the barrier for electrons subtracts, is unchecked, as are the density, the permittivity and the bonds.", "properties": {}}, "caveats": ["By our own rule, a cell is partly crystallised if its cations' strongest Bragg peak is over half a perfect crystal's. Glassy ones have 0.15 to 0.4 of it, and some lie between.", "The hybrid's gaps of these glasses can miss those of real films by about 2 eV either way. Silica's is 9.9 eV against a measured 8.9 (Afanas'ev and Stesmans, 2000)."], "quench_ps": 13.8, "partly_crystallised": false, "density_g_cm3": 2.078, "optical_permittivity_zz": 2.067, "gap_ev": {"r2scan": 6.514, "hse06": 7.636, "dielectric_dependent_pbe0": 10.851, "dielectric_dependent_pbe0_with_vibrations": 10.332}, "cations": {"B": {"anions_around": 3.0, "median_bond_angstrom": 1.366}, "Si": {"anions_around": 4.0, "median_bond_angstrom": 1.62}}, "largest_force_left_ev_angstrom": 0.021, "structure_from_learned_potential": {"lattice_angstrom": [[11.807, 0.0, 0.0], [0.0, 11.807, 0.0], [0.0, 0.0, 11.807]], "sites_fractional": [["O", 0.3607, 0.0072, 0.4077], ["O", 0.1557, 0.1266, 0.6175], ["O", 0.0638, 0.3867, 0.7841], ["O", 0.6472, 0.4108, 0.6695], ["Si", 0.0069, 0.9097, 0.4979], ["Si", 0.8067, 0.7642, 0.5799], ["B", 0.9507, 0.3668, 0.8033], ["Si", 0.7831, 0.335, 0.1791], ["O", 0.5048, 0.1415, 0.3089], ["O", 0.9067, 0.5923, 0.3889], ["O", 0.192, 0.9961, 0.8005], ["Si", 0.6668, 0.6653, 0.9105], ["O", 0.5128, 0.9752, 0.569], ["O", 0.1555, 0.616, 0.9835], ["O", 0.7784, 0.1151, 0.9103], ["Si", 0.883, 0.7961, 0.8304], ["B", 0.4727, 0.6691, 0.6745], ["O", 0.2586, 0.4751, 0.8404], ["O", 0.2657, 0.7196, 0.405], ["B", 0.3279, 0.6223, 0.4021], ["O", 0.0269, 0.9306, 0.1877], ["Si", 0.0153, 0.0625, 0.1534], ["O", 0.3792, 0.8884, 0.8664], ["Si", 0.8047, 0.2479, 0.9329], ["O", 0.1795, 0.8332, 0.9481], ["O", 0.5887, 0.4738, 0.4524], ["Si", 0.4118, 0.0414, 0.2869], ["O", 0.8217, 0.2658, 0.0677], ["O", 0.613, 0.5793, 0.2555], ["O", 0.244, 0.318, 0.5241], ["O", 0.3736, 0.1476, 0.5873], ["O", 0.9914, 0.7329, 0.8836], ["O", 0.7705, 0.7507, 0.8915], ["Si", 0.2587, 0.2175, 0.6163], ["O", 0.6855, 0.55, 0.8387], ["O", 0.925, 0.2787, 0.8731], ["O", 0.3087, 0.3868, 0.1075], ["O", 0.6872, 0.8316, 0.5941], ["O", 0.9547, 0.0694, 0.031], ["Si", 0.2577, 0.938, 0.907], ["Si", 0.5761, 0.9474, 0.1335], ["Si", 0.7263, 0.4313, 0.7818], ["O", 0.6714, 0.8632, 0.1868], ["Si", 0.5569, 0.4743, 0.5865], ["O", 0.5834, 0.9223, 0.7776], ["O", 0.2849, 0.9459, 0.6052], ["O", 0.5131, 0.4842, 0.0772], ["O", 0.0331, 0.418, 0.4323], ["Si", 0.1924, 0.3551, 0.8275], ["O", 0.0422, 0.7411, 0.2284], ["Si", 0.4395, 0.3893, 0.1452], ["Si", 0.8545, 0.0115, 0.9578], ["Si", 0.5787, 0.1889, 0.2032], ["O", 0.9807, 0.028, 0.4328], ["O", 0.3913, 0.6205, 0.7389], ["O", 0.3182, 0.0898, 0.2006], ["O", 0.7871, 0.9314, 0.0445], ["Si", 0.5232, 0.5246, 0.3429], ["B", 0.0905, 0.544, 0.0453], ["O", 0.4275, 0.4249, 0.5882], ["Si", 0.1709, 0.9974, 0.6645], ["Si", 0.264, 0.5761, 0.7484], ["O", 0.88, 0.3641, 0.2706], ["B", 0.2157, 0.3734, 0.0411], ["O", 0.7836, 0.6324, 0.5404], ["O", 0.9218, 0.2216, 0.4358], ["O", 0.9978, 0.5898, 0.0998], ["Si", 0.5693, 0.878, 0.6469], ["O", 0.6644, 0.6428, 0.0451], ["O", 0.8726, 0.7626, 0.6994], ["O", 0.7093, 0.3283, 0.8734], ["Si", 0.9114, 0.3561, 0.4047], ["B", 0.9751, 0.8292, 0.1979], ["O", 0.6865, 0.2618, 0.2455], ["O", 0.4982, 0.2674, 0.1242], ["B", 0.0385, 0.6303, 0.2001], ["O", 0.6186, 0.0789, 0.1317], ["O", 0.5458, 0.9145, 0.0051], ["O", 0.2748, 0.0221, 0.0142], ["O", 0.8221, 0.436, 0.4796], ["Si", 0.6307, 0.5396, 0.1255], ["B", 0.8332, 0.5532, 0.4703], ["Si", 0.2982, 0.4423, 0.541], ["B", 0.2443, 0.0734, 0.1139], ["B", 0.7756, 0.8673, 0.1394], ["Si", 0.5134, 0.8649, 0.8827], ["O", 0.5495, 0.7307, 0.8789], ["O", 0.2104, 0.2986, 0.9522], ["O", 0.8907, 0.8361, 0.4974], ["O", 0.4398, 0.6298, 0.3763], ["B", 0.953, 0.1253, 0.376], ["O", 0.1385, 0.1155, 0.1335], ["O", 0.4534, 0.4238, 0.2786], ["Si", 0.0392, 0.5509, 0.3975], ["O", 0.2859, 0.5155, 0.4256], ["O", 0.7323, 0.4497, 0.1262], ["O", 0.8648, 0.4328, 0.7565], ["O", 0.9539, 0.1283, 0.2586], ["O", 0.471, 0.936, 0.2211], ["B", 0.156, 0.736, 0.4406], ["O", 0.1195, 0.4351, 0.0619], ["O", 0.1817, 0.6816, 0.7781], ["O", 0.8622, 0.8094, 0.1876], ["O", 0.5552, 0.6055, 0.6259], ["Si", 0.385, 0.0174, 0.5424], ["O", 0.0927, 0.5574, 0.2721], ["O", 0.1105, 0.8419, 0.4371], ["Si", 0.1256, 0.7186, 0.8979], ["O", 0.8944, 0.9316, 0.8536], ["O", 0.227, 0.5167, 0.6312], ["O", 0.0952, 0.6445, 0.4803], ["O", 0.0557, 0.9329, 0.6259], ["O", 0.2594, 0.2749, 0.7403], ["O", 0.4721, 0.7816, 0.6541]]}, "structure_after_r2scan": {"lattice_angstrom": [[11.909, 0.278, -0.362], [0.278, 11.869, -0.19], [-0.362, -0.19, 11.891]], "sites_fractional": [["O", 0.3647, 0.0214, 0.3992], ["O", 0.1541, 0.1379, 0.6076], ["O", 0.0648, 0.3777, 0.789], ["O", 0.6561, 0.4081, 0.6672], ["Si", 0.9915, 0.9054, 0.5055], ["Si", 0.797, 0.7584, 0.5865], ["B", 0.9558, 0.3612, 0.8131], ["Si", 0.7769, 0.3282, 0.1784], ["O", 0.5083, 0.15, 0.3054], ["O", 0.8937, 0.5839, 0.3858], ["O", 0.2046, 0.0087, 0.7863], ["Si", 0.6735, 0.659, 0.9199], ["O", 0.5018, 0.9645, 0.5711], ["O", 0.1731, 0.6354, 0.9866], ["O", 0.791, 0.1153, 0.9035], ["Si", 0.8789, 0.7814, 0.8398], ["B", 0.4704, 0.6658, 0.685], ["O", 0.2571, 0.4783, 0.8359], ["O", 0.2524, 0.7144, 0.4111], ["B", 0.3223, 0.6202, 0.4039], ["O", 0.059, 0.9229, 0.1979], ["Si", 0.028, 0.0516, 0.1597], ["O", 0.3775, 0.8808, 0.8644], ["Si", 0.815, 0.2461, 0.933], ["O", 0.1749, 0.8496, 0.9292], ["O", 0.5913, 0.4839, 0.4566], ["Si", 0.4179, 0.0508, 0.2836], ["O", 0.8225, 0.2624, 0.0685], ["O", 0.6073, 0.5864, 0.2609], ["O", 0.2491, 0.3207, 0.5222], ["O", 0.3711, 0.1453, 0.5907], ["O", 0.9988, 0.7258, 0.8802], ["O", 0.7817, 0.734, 0.9114], ["Si", 0.2584, 0.2221, 0.6135], ["O", 0.6904, 0.5436, 0.8465], ["O", 0.935, 0.2787, 0.886], ["O", 0.3054, 0.4086, 0.1137], ["O", 0.6748, 0.8224, 0.5998], ["O", 0.9537, 0.0476, 0.0423], ["Si", 0.2596, 0.9441, 0.8961], ["Si", 0.5756, 0.9492, 0.1351], ["Si", 0.7323, 0.4272, 0.7843], ["O", 0.684, 0.8777, 0.1908], ["Si", 0.5611, 0.4745, 0.5874], ["O", 0.576, 0.9177, 0.7833], ["O", 0.2756, 0.9522, 0.5837], ["O", 0.5048, 0.4927, 0.0803], ["O", 0.0315, 0.4107, 0.4273], ["Si", 0.1978, 0.3575, 0.827], ["O", 0.0391, 0.7356, 0.2432], ["Si", 0.438, 0.4005, 0.1458], ["Si", 0.8516, 0.0048, 0.9596], ["Si", 0.5725, 0.1923, 0.1985], ["O", 0.9578, 0.0144, 0.4293], ["O", 0.3943, 0.6189, 0.7481], ["O", 0.3264, 0.0982, 0.1901], ["O", 0.7724, 0.9397, 0.0385], ["Si", 0.5233, 0.5337, 0.3459], ["B", 0.1022, 0.5663, 0.0343], ["O", 0.4367, 0.422, 0.5828], ["Si", 0.1708, 0.0086, 0.6521], ["Si", 0.2687, 0.5765, 0.7472], ["O", 0.8747, 0.354, 0.2728], ["B", 0.2204, 0.3889, 0.0359], ["O", 0.7801, 0.6295, 0.5365], ["O", 0.9246, 0.215, 0.4363], ["O", 0.0093, 0.6148, 0.0834], ["Si", 0.559, 0.8697, 0.6523], ["O", 0.6611, 0.639, 0.0522], ["O", 0.8567, 0.7454, 0.7103], ["O", 0.7176, 0.3249, 0.8693], ["Si", 0.9118, 0.3482, 0.4058], ["B", 0.9913, 0.8355, 0.2062], ["O", 0.6861, 0.2553, 0.238], ["O", 0.4912, 0.2754, 0.121], ["B", 0.0335, 0.6306, 0.196], ["O", 0.6033, 0.0809, 0.1235], ["O", 0.541, 0.9031, 0.0105], ["O", 0.277, 0.0289, 0.0043], ["O", 0.8258, 0.4317, 0.4803], ["Si", 0.6235, 0.5428, 0.1314], ["B", 0.8295, 0.548, 0.4687], ["Si", 0.3054, 0.4418, 0.5367], ["B", 0.2479, 0.0763, 0.1056], ["B", 0.7812, 0.8857, 0.1383], ["Si", 0.5123, 0.8595, 0.8838], ["O", 0.5587, 0.7275, 0.8757], ["O", 0.2262, 0.3073, 0.9521], ["O", 0.8792, 0.8355, 0.519], ["O", 0.431, 0.6337, 0.3782], ["B", 0.9515, 0.1157, 0.377], ["O", 0.1403, 0.1088, 0.1287], ["O", 0.461, 0.4301, 0.2792], ["Si", 0.0261, 0.5407, 0.3882], ["O", 0.2909, 0.5119, 0.4221], ["O", 0.7208, 0.4448, 0.133], ["O", 0.8679, 0.4268, 0.7642], ["O", 0.9684, 0.1195, 0.2631], ["O", 0.4794, 0.9407, 0.2248], ["B", 0.1428, 0.7251, 0.4421], ["O", 0.1226, 0.4539, 0.0392], ["O", 0.1843, 0.6831, 0.7745], ["O", 0.8781, 0.8409, 0.1864], ["O", 0.5537, 0.6016, 0.6389], ["Si", 0.3789, 0.0184, 0.5354], ["O", 0.0657, 0.5413, 0.2609], ["O", 0.0905, 0.8294, 0.4485], ["Si", 0.133, 0.7266, 0.892], ["O", 0.8848, 0.9168, 0.8596], ["O", 0.2372, 0.5203, 0.6254], ["O", 0.0895, 0.6308, 0.4699], ["O", 0.0529, 0.9476, 0.6252], ["O", 0.2637, 0.278, 0.7387], ["O", 0.4638, 0.777, 0.6603]]}, "run_times": ["r²SCAN and HSE06 on the channel in our DFT code, 2 runs (3 to 12 atoms): 24 to 45 s each on 16 vCPUs (AMD EPYC, Intel Xeon).", "melt, quench and vibrations of the glass with PET-MAD, 6 runs (114 atoms): 1,410 to 1,624 s each on 4 vCPUs (Intel Xeon).", "r²SCAN relaxation of the glass in our DFT code, 6 runs (114 atoms): 111 to 487 s each on 16 vCPUs (AMD EPYC, Intel Xeon).", "levels of the glass in our DFT code, once with HSE06 and twice with dielectric-dependent PBE0, 6 runs (114 atoms): 190 to 343 s each on 16 vCPUs (AMD EPYC).", "melt and quench of the film with PET-MAD, 16 runs (146 atoms): 2,029 to 3,299 s each on 4 vCPUs (AMD EPYC).", "relaxation of the sheet on the film with PET-MAD and D3, 16 runs (182 atoms): 322 to 1,166 s each on 4 vCPUs (AMD EPYC, Intel Xeon).", "r²SCAN+rVV10 relaxation of the stack in our DFT code, 16 runs (182 atoms): 78 to 187 s each on 16 vCPUs (AMD EPYC, Intel Xeon)."]}